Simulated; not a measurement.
{"formula": "SnSb2Te3", "space_group": "P-3m1", "property": "relaxed structure and formation energy", "method": {"name": "r²SCAN+rVV10", "program": "dft", "known_error": "On layered crystals in our tests, it missed measured formation enthalpies by 0.08 eV per atom and volumes by 1.9% on average. Its competing phases and elements may have used any of our builds. Put on one zero, their energies agreed within 0.13 meV per atom in nine of ten, but about one magnetic run in fifty ended in another state."}, "notes": ["The values with spin–orbit coupling rest on a further run, with no atom moved. All the others leave it out.", "The hull is built from a list of measured and predicted phases of these elements, in the same method. Most of those were relaxed by a learned potential and then loosely by DFT, which in a few left the potential's cell as it was.", "The states at the Fermi level are averaged over about 0.1 eV.", "A label such as Sb1 counts that element's sites, in the structure's order.", "The formation energy is relative to grey Sn, rhombohedral Sb and trigonal Te.", "Our list of phases has no other structure of this formula, so none was compared."], "values": {"formation_energy_eV_per_atom": -0.146, "energy_above_hull_meV_per_atom": 23, "cohesive_energy_eV_per_atom": 2.91, "band_gap_eV": 0.0, "states_at_fermi_level_per_eV_per_atom": 0.5, "unenhanced_sommerfeld_coefficient_mJ_per_K2_per_mol_of_atoms": 1.17, "density_g_per_cm3": 6.47, "volume_Å3_per_atom": 31.87, "magnetic_order": "none", "formation_energy_with_spin_orbit_eV_per_atom": -0.14, "band_gap_with_spin_orbit_eV": 0.0, "states_at_fermi_level_with_spin_orbit_per_eV_per_atom": 0.49, "dimensions_of_bonding": 2, "is_polar": false, "nearest_neighbours_Å": {"Sb–Sb": 2.9, "Sn–Te": 2.98, "Sb–Te": 3.01}, "neighbours": {"Sn": "6 Te (3 at 2.98 and 3 at 3.18 Å) [SnTe₆ octahedron, angles 84 to 93°]", "Sb1": "6 Te (3 at 3.01 and 3 at 3.14 Å) [SbTe₆ octahedron, angles 85 to 92°]", "Sb2": "3 Sb at 2.90 Å and 3 Te at 3.55 Å", "Te1": "3 Sn at 2.98 Å and 3 Sb at 3.55 Å", "Te2": "3 Sb at 3.01 Å", "Te3": "3 Sb at 3.14 Å and 3 Sn at 3.18 Å"}, "lowest_mixture_of_other_formulas": [{"formula": "SnSb6Te10", "space_group": "R-3m", "share_of_atoms": 0.63, "formation_energy_eV_per_atom": -0.151, "structure_is_by_analogy": true}, {"formula": "SnTe", "space_group": "Fm-3m", "share_of_atoms": 0.259, "formation_energy_eV_per_atom": -0.283, "structure_is_from": "the Materials Project"}, {"formula": "Sb", "share_of_atoms": 0.111}], "energy_above_that_mixture_meV_per_atom": 23}, "structure": {"cell": {"a": 4.248, "c": 24.48}, "sites": [["Sn", "2d", "1/3", "2/3", 0.2062], ["Sb", "2c", 0, 0, 0.3691], ["Sb", "2d", "1/3", "2/3", 0.9683], ["Te", "2c", 0, 0, 0.1368], ["Te", "2d", "1/3", "2/3", 0.4402], ["Te", "2d", "1/3", "2/3", 0.711]], "relaxed_in": "r²SCAN+rVV10", "before_relaxation": {"source": "a calculated one, made by putting other elements into a structure from the Materials Project or the Crystallography Open Database and relaxing it with the learned potential PET-OMat", "space_group": "P-3m1", "cell": {"a": 4.372, "c": 24.197}, "sites": [["Sn", "2d", "1/3", "2/3", 0.1984], ["Sb", "2c", 0, 0, 0.3594], ["Sb", "2d", "1/3", "2/3", 0.9677], ["Te", "2c", 0, 0, 0.1263], ["Te", "2d", "1/3", "2/3", 0.4288], ["Te", "2d", "1/3", "2/3", 0.7203]]}}, "notes_on_the_results": {"notes": ["DFT reaches this structure both by itself and after a learned potential has taken the relaxation's first steps. No distortion of lower symmetry was looked for, except any that an order of spins or orbitals brings, so the crystal may be unstable against one.", "Through its 6 Te, Sn shares edges with 6 Sn and 6 Sb, and corners with 6 Sb. Through its 6 Te, Sb1 shares edges with 3 Sn and 6 Sb, and corners with 3 Sn. Through its 3 Te, Sb2 shares edges with 3 Sn, and corners with 3 Sn and 6 Sb (Sb–Te–Sb 73°).", "The strongest bonds, judged by their lengths, form layers, and the shortest contact between those is Sb–Te at 3.55 Å.", "No moments survive from a start with parallel spins."]}, "run_times": {"relaxation_and_ground_state": ["r²SCAN+rVV10 single point, 3 runs (12 atoms): from 12 s (144 k-points, light settings) to 30 s (27 k-points, spin-polarised) on 4 vCPUs, summing to 60 s.", "r²SCAN+rVV10 single point (12 atoms, 144 k-points, spin-polarised, light settings): 9 s on 16 vCPUs (Intel Xeon).", "r²SCAN+rVV10 relaxation, 4 runs (12 atoms): from 12 s (36 k-points, 8 steps) to 81 s (288 k-points, 6 steps) on 4 vCPUs, summing to 3.9 min.", "r²SCAN+rVV10 single point with band energies (12 atoms, 144 k-points, bands at 100 k-points): 3 s on one H100 GPU.", "r²SCAN+rVV10 single point with density of states (12 atoms, 98 k-points, 784-point k-mesh for the density of states): 38 s on 4 vCPUs (Intel Xeon Platinum 8488C).", "r²SCAN+rVV10+SOC single point with density of states (12 atoms, 98 k-points, 784-point k-mesh for the density of states): 25 s on 16 vCPUs (AMD EPYC).", "Together these used 31 vCPU-minutes and 3 s of an H100."]}}